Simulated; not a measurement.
{"formula": "NaBePO4", "space_group": "P2_1/c", "property": "the electronic and static permittivities, Born charges and optical vibrations at Γ", "method": {"name": "the dielectric response, starting from the crystal as relaxed in B3LYP", "program": "our DFT code", "run_in": "B3LYP", "as_run": ["Our DFT code calculated the response to a field and the vibrations at Γ by perturbation theory in B3LYP, for the relaxed crystal. The force constants come from a coarser k-mesh than usual, and are corrected by the change that r²SCAN shows between the two."], "by_quantity": ["birefringence: B3LYP, of the electrons alone, at long wavelengths; in size", "refractive index: B3LYP, of the electrons alone, at long wavelengths"], "in_general": "Perturbation theory gives the electronic permittivity and, except in most magnets, the Born charges. Where it can't take the ground state's functional, another stands in. Harmonic vibrations give the ions' part. Against measurements, r²SCAN's electronic permittivity was typically 5% off (HSE06's 2%), at worst 31% high or 66% low, and the top frequency 3%. Across 120 crystals, r²SCAN's static permittivity was typically 4% off below 20, and 21% above. Our DFT code gives the electrons' response and force constants. A repeat uses VASP. Our own scripts take slopes where runs give only forces or Berry phases, impose symmetry and sum rules, find the modes, and apply Gonze and Lee's formulas."}, "notes": ["Our DFT code calculated the response to a field and the vibrations at Γ by perturbation theory in B3LYP, for the relaxed crystal. The force constants come from a coarser k-mesh than usual, and are corrected by the change that r²SCAN shows between the two."], "values": {"electronic_permittivity": 2.37, "static_permittivity": 7.0, "refractive_index": 1.538, "birefringence": 0.009, "lowest_optical_vibration_at_Γ_in_cm⁻¹": 68, "highest_vibration_at_Γ_without_the_longitudinal_shift_in_cm⁻¹": 1170, "highest_vibration_at_Γ_with_the_longitudinal_shift_in_cm⁻¹": 1181}, "structure": {"cell": {"a": 8.2, "b": 7.868, "c": 16.47, "beta": 119.77}, "sites": [["Na", "4e", 0.0032, -0.0056, 0.2497], ["Na", "4e", 0.2977, 0.0331, 0.0692], ["Na", "4e", 0.3575, 0.0284, 0.587], ["Be", "4e", 0.017, 0.168, 0.4188], ["Be", "4e", 0.3204, 0.1676, 0.2408], ["Be", "4e", 0.341, 0.668, 0.4094], ["P", "4e", 0.0247, 0.7101, 0.9193], ["P", "4e", 0.3189, 0.7142, 0.738], ["P", "4e", 0.3404, 0.2107, 0.9087], ["O", "4e", 0.0683, 0.2478, 0.521], ["O", "4e", 0.0977, 0.5265, 0.9352], ["O", "4e", 0.1196, 0.2345, 0.6848], ["O", "4e", 0.13, 0.2267, 0.8771], ["O", "4e", 0.1924, 0.6694, 0.448], ["O", "4e", 0.2081, 0.6672, 0.1539], ["O", "4e", 0.2524, 0.7341, 0.81], ["O", "4e", 0.2803, 0.5296, 0.7026], ["O", "4e", 0.3806, 0.0281, 0.8909], ["O", "4e", 0.393, 0.1674, 0.3523], ["O", "4e", 0.4564, 0.2478, 0.5141], ["O", "4e", 0.4696, 0.248, 0.2136]], "relaxed_in": "B3LYP", "starting_structure": "a measured one from the Crystallography Open Database"}, "notes_on_the_results": {"notes": ["Electronic permittivity ε∞, with the ions held: 2.35 along b, and from 2.37 to 2.38 in the plane of a and c, with a mean of 2.37. Well below the gap and above the vibrations, the mean gives a refractive index of 1.538, and the birefringence is 0.009.", "Born charges in e, as means over directions, with their range over an element's sites: Na +1.12 to +1.15, Be +1.99 to +2.03, P +3.44 to +3.48, O −1.68 to −1.63.", "Static permittivity, with the ions free and the cell held: 7.19 along b, and from 6.82 to 7.03 in the plane of a and c, with a mean of 7.01. Of the 4.65 that the ions add to the mean, 0.51 comes from the vibration at 119 cm⁻¹ (kinetic energy 81% Na and 14% O). The lowest vibration that adds 0.1 or more is at 71 cm⁻¹ (71% O, 14% Na and 12% P), and adds 0.15. The polar vibrations' mean frequency, weighted by what each adds and taken over inverse squares, is 153 cm⁻¹.", "Optical vibrations at Γ, without the longitudinal shift, run from 68 to 1170 cm⁻¹, and number 249. The lowest one's kinetic energy is 65% O, 17% P and 14% Na, and the highest one's 60% O and 38% P. With the field that a long polar wave brings, the highest frequency in any direction is 1181 cm⁻¹."]}, "run_times": {"this_calculation": ["Our DFT code, B3LYP DFPT Γ-point phonons with their ground state (84 atoms, 4 k-points): 3.8 h on 32 vCPUs (AMD EPYC).", "Our DFT code, r²SCAN DFPT Γ-point phonons with their ground state, 2 runs (84 atoms): 4.5 min (4 k-points) and 4.7 min (12 k-points) on 16 vCPUs (AMD EPYC).", "Our DFT code, B3LYP single point (84 atoms, 4 k-points): 35 s on 16 vCPUs (AMD EPYC).", "Our DFT code, B3LYP DFPT permittivity and Born charges with their ground state (84 atoms, 4 k-points): 12 min on 32 vCPUs (AMD EPYC).", "Together these used 132 vCPU-hours."]}}